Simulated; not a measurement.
{"material": "amorphous Ga₂Ge₂O₇ on monolayer WSe₂", "family": "amorphous insulators on monolayer channels", "design": {"channel": "WSe2", "host": "Ga", "guest": "Ge", "share": 0.5, "nitrogen": 0}, "what": "one periodic stack of amorphous Ga₂Ge₂O₇ and monolayer WSe₂, with two interfaces", "formula": "Ga26W12Ge26H8O95Se24", "method": "A stack is periodic, with one perfect trigonal prismatic sheet of 12 formula units between the two faces of a film of the insulator. The film was melted and quenched alone by the learned potential PET-MAD, with every mass set to 25 u, and four hydrogens on each face, which extra anions balance (two H₂O in an oxide). Restraints kept it within 21 Å, the anions apart, and each hydrogen on an anion near its face. That potential, with D3's dispersion, laid the sheet on the film and set the stack's height. Then r²SCAN+rVV10 relaxed its atoms for up to about eight steps at Γ, and r²SCAN at one other k-point lined up the sheet and the film's middle by the potentials at their atoms. The insulator's edges are medians over 6 cells of the glass alone, which PET-MAD quenched and r²SCAN relaxed. They are from PBE0 with 1/ε∞ of exact exchange, in one snapshot of PET-MAD's zero-point and 300 K vibrations. The sheet is cut from the 2H crystal, as r²SCAN+rVV10 relaxes that. Its edges are the free sheet's in HSE06, each moved as spin–orbit coupling moves r²SCAN's. The code is our DFT code, but for the crystal, the spin–orbit shifts and the glass's ε∞, which are VASP's.", "check_against_measurements": {"summary": "This method failed its check, against 20 barriers for holes by photoemission on MoS₂ and WS₂ of one or more layers. A change of insulator was 1.31 eV off (root mean square), where 0.5 was allowed and predicting no change gives 1.28. The values were 1.0 eV off, and the worst, one each of TiO₂ and ZnO, 2.5 eV. Three changes of channel on silica were 0.95 eV off, against 0.57. Six conduction edges by internal photoemission were from 0.4 eV too low to 1.4 eV too high. These figures are from before hydrogen was tethered to the anions in the melt. The channel's gap, which the barrier for electrons subtracts, is unchecked, as are the density, the permittivity and the bonds.", "properties": {}}, "caveats": ["The barriers rest on the dipoles of the film's faces, which the potential and the assumed amount of hydrogen set, and the standard errors leave that out. The potential feels no long-range field, and nothing keeps a film unpolarised. So a stack's barriers are for the film's middle, between faces whose own can differ by 2 eV. An insulator that is grown on a sheet may meet it quite differently, and its screening of the sheet's gap isn't included.", "A stack has a gap if r²SCAN gives it over 0.3 eV at its one k-point. The others are averaged in, and the mean is unsound if they are the majority.", "By our own rule, a cell is partly crystallised if its cations' strongest Bragg peak is over half a perfect crystal's. Glassy ones have 0.15 to 0.4 of it, and some lie between.", "The hybrid's gaps of these glasses can miss those of real films by about 2 eV either way. Silica's is 9.9 eV against a measured 8.9 (Afanas'ev and Stesmans, 2000).", "The quick quench leaves defects in some films, such as molecules of water, or silicon with under four anions."], "this_stack": {"electron_barrier_ev": -1.501, "hole_barrier_ev": 5.439, "r2scan_gap_at_one_k_point_ev": 0.362}, "mean_of_all_stacks": {"electron_barrier_ev": -0.627, "hole_barrier_ev": 4.566, "percent_with_a_gap": 93.75}, "partly_crystallised": false, "strongest_bragg_peak_of_the_cations": 0.224, "closest_pair_across_without_hydrogen": {"atoms": "Se–O", "angstrom": 2.81}, "hydrogens_on_no_anion": 0, "oxygens_with_two_or_more_hydrogens": 0, "quench_ps": 15.3, "structure_from_learned_potential": {"lattice_angstrom": [[11.424, 0.0, 0.0], [-5.712, 9.894, 0.0], [0.0, 0.0, 28.401]], "sites_fractional": [["W", 0.1889, 0.6811, 0.06], ["Se", 0.8543, 0.3478, 0.0016], ["Se", 0.8545, 0.3462, 0.119], ["W", 0.3557, 0.014, 0.0596], ["Se", 0.0216, 0.6802, 0.0016], ["Se", 0.0234, 0.6826, 0.1186], ["W", 0.1882, 0.1812, 0.06], ["Se", 0.855, 0.8471, 0.0011], ["Se", 0.8538, 0.8486, 0.1167], ["W", 0.3546, 0.5139, 0.0601], ["Se", 0.0223, 0.1822, 0.0009], ["Se", 0.0207, 0.1819, 0.1175], ["W", 0.5209, 0.8474, 0.0597], ["Se", 0.1888, 0.5146, 0.0013], ["Se", 0.1881, 0.5142, 0.1187], ["W", 0.522, 0.3474, 0.0604], ["Se", 0.1889, 0.0149, 0.0011], ["Se", 0.1893, 0.0146, 0.1179], ["W", 0.6879, 0.6799, 0.0597], ["Se", 0.3553, 0.3472, 0.0021], ["Se", 0.3544, 0.3473, 0.1189], ["W", 0.8544, 0.0155, 0.0591], ["Se", 0.5213, 0.6798, 0.0014], ["Se", 0.5218, 0.681, 0.1185], ["W", 0.6876, 0.1805, 0.06], ["Se", 0.3548, 0.8473, 0.0009], ["Se", 0.3553, 0.8479, 0.1185], ["W", 0.8563, 0.514, 0.061], ["Se", 0.522, 0.1819, 0.0012], ["Se", 0.5211, 0.1802, 0.1189], ["W", 0.0226, 0.848, 0.0597], ["Se", 0.691, 0.5134, 0.0028], ["Se", 0.6883, 0.5147, 0.119], ["W", 0.0213, 0.3485, 0.0597], ["Se", 0.6869, 0.0143, 0.0009], ["Se", 0.6882, 0.0138, 0.1183], ["Ge", 0.7858, 0.3287, 0.3742], ["O", 0.3996, 0.3534, 0.7186], ["Ge", 0.1773, 0.812, 0.2807], ["O", 0.4249, 0.8965, 0.4453], ["Ge", 0.0021, 0.9463, 0.5232], ["Ge", 0.5568, 0.6246, 0.6265], ["Ga", 0.3279, 0.0444, 0.8362], ["O", 0.3381, 0.8426, 0.264], ["O", 0.8386, 0.8389, 0.7054], ["Ge", 0.4375, 0.7175, 0.5446], ["O", 0.7299, 0.1568, 0.3693], ["Ga", 0.3814, 0.9561, 0.5746], ["O", 0.2328, 0.9297, 0.7193], ["O", 0.0374, 0.0046, 0.3657], ["O", 0.8005, 0.7525, 0.4108], ["Ge", 0.2409, 0.2856, 0.5395], ["Ga", 0.3085, 0.2688, 0.8111], ["O", 0.7323, 0.9433, 0.4434], ["O", 0.4849, 0.1971, 0.4518], ["O", 0.1705, 0.4386, 0.4195], ["O", 0.0282, 0.5107, 0.4918], ["O", 0.6292, 0.9912, 0.2809], ["O", 0.6696, 0.0849, 0.5129], ["O", 0.1424, 0.2446, 0.8075], ["O", 0.9027, 0.1535, 0.2963], ["O", 0.9768, 0.6473, 0.634], ["Ge", 0.9184, 0.7289, 0.4456], ["O", 0.9907, 0.9283, 0.6242], ["O", 0.2015, 0.8864, 0.3371], ["O", 0.2452, 0.2276, 0.4352], ["O", 0.909, 0.8975, 0.2849], ["O", 0.6484, 0.6207, 0.3376], ["Ga", 0.8848, 0.9622, 0.4093], ["O", 0.4927, 0.6797, 0.4093], ["O", 0.492, 0.4493, 0.6396], ["O", 0.1611, 0.9016, 0.8204], ["O", 0.3569, 0.1548, 0.7815], ["Ge", 0.7523, 0.0622, 0.3251], ["Ge", 0.8009, 0.61, 0.7632], ["O", 0.0983, 0.0365, 0.7454], ["O", 0.7432, 0.5158, 0.7092], ["O", 0.2393, 0.3108, 0.5999], ["Ga", 0.0515, 0.8054, 0.605], ["O", 0.2352, 0.1707, 0.6647], ["O", 0.8656, 0.9619, 0.5411], ["Ga", 0.2932, 0.8413, 0.3863], ["O", 0.479, 0.1906, 0.6924], ["O", 0.4757, 0.9505, 0.6725], ["Ga", 0.7328, 0.7905, 0.3064], ["Ge", 0.4176, 0.3076, 0.4532], ["O", 0.9356, 0.1807, 0.7435], ["O", 0.7859, 0.4927, 0.8052], ["O", 0.2393, 0.9024, 0.618], ["O", 0.6869, 0.207, 0.7773], ["O", 0.1485, 0.4721, 0.2784], ["O", 0.4652, 0.431, 0.8247], ["O", 0.9897, 0.9095, 0.4615], ["O", 0.7404, 0.158, 0.6815], ["O", 0.1371, 0.3415, 0.515], ["O", 0.5471, 0.4718, 0.9195], ["Ga", 0.219, 0.3603, 0.2898], ["Ge", 0.012, 0.1106, 0.7772], ["O", 0.9678, 0.4111, 0.6633], ["Ge", 0.9764, 0.8805, 0.2311], ["O", 0.4188, 0.8217, 0.5833], ["O", 0.0406, 0.6462, 0.2798], ["O", 0.1361, 0.8987, 0.2401], ["O", 0.86, 0.3734, 0.2605], ["Ga", 0.2872, 0.8486, 0.6741], ["Ge", 0.1465, 0.4975, 0.5276], ["O", 0.0288, 0.6906, 0.4172], ["Ge", 0.4722, 0.9707, 0.2972], ["O", 0.1331, 0.2655, 0.3484], ["O", 0.8654, 0.7193, 0.2085], ["O", 0.1529, 0.1883, 0.2655], ["O", 0.5447, 0.1158, 0.5923], ["O", 0.2225, 0.6576, 0.3853], ["O", 0.7578, 0.923, 0.352], ["Ge", 0.0083, 0.4807, 0.2914], ["O", 0.3412, 0.1995, 0.8688], ["Ga", 0.7407, 0.9755, 0.5078], ["Ge", 0.5074, 0.5404, 0.2917], ["O", 0.9733, 0.7229, 0.7529], ["O", 0.6962, 0.6723, 0.7804], ["Ga", 0.212, 0.0405, 0.3713], ["Ga", 0.6203, 0.6183, 0.401], ["O", 0.1457, 0.5295, 0.5878], ["Ga", 0.7563, 0.1176, 0.7471], ["O", 0.6567, 0.9275, 0.7403], ["Ga", 0.5814, 0.146, 0.6573], ["Ga", 0.8397, 0.4586, 0.4908], ["Ge", 0.3168, 0.3554, 0.6639], ["O", 0.5971, 0.7004, 0.2637], ["O", 0.7318, 0.6973, 0.619], ["O", 0.4921, 0.1311, 0.2859], ["O", 0.435, 0.9904, 0.8617], ["O", 0.8526, 0.3958, 0.4301], ["O", 0.2541, 0.9609, 0.4218], ["O", 0.6843, 0.3487, 0.6434], ["Ge", 0.6933, 0.2021, 0.5557], ["Ge", 0.1026, 0.887, 0.7637], ["O", 0.987, 0.1637, 0.6475], ["Ge", 0.8215, 0.8603, 0.6467], ["Ge", 0.1239, 0.2657, 0.4096], ["O", 0.3016, 0.6267, 0.506], ["Ge", 0.7508, 0.3292, 0.8214], ["O", 0.5343, 0.4556, 0.4281], ["O", 0.8977, 0.3367, 0.8433], ["O", 0.365, 0.1972, 0.3577], ["O", 0.0057, 0.0199, 0.1979], ["Ga", 0.0507, 0.5359, 0.4169], ["O", 0.9559, 0.4443, 0.3525], ["Ga", 0.5841, 0.8743, 0.6786], ["O", 0.1349, 0.1033, 0.5493], ["Ge", 0.1489, 0.5214, 0.6498], ["O", 0.5098, 0.6913, 0.6727], ["O", 0.5718, 0.8049, 0.5057], ["Ge", 0.5049, 0.2639, 0.3207], ["O", 0.0286, 0.8189, 0.5426], ["O", 0.395, 0.3325, 0.5139], ["O", 0.4644, 0.6004, 0.5748], ["O", 0.8386, 0.2371, 0.5874], ["Ga", 0.0256, 0.0972, 0.3108], ["O", 0.7229, 0.9342, 0.6345], ["O", 0.6584, 0.3541, 0.3536], ["Ga", 0.1007, 0.1193, 0.6191], ["O", 0.9685, 0.1446, 0.4298], ["Ge", 0.8863, 0.2322, 0.6454], ["Ga", 0.8461, 0.4953, 0.657], ["O", 0.3674, 0.4711, 0.2453], ["O", 0.8804, 0.9655, 0.803], ["Ga", 0.7583, 0.8473, 0.7602], ["O", 0.5124, 0.3888, 0.2839], ["O", 0.3292, 0.9974, 0.5205], ["O", 0.7162, 0.3507, 0.5325], ["Ga", 0.5164, 0.3474, 0.8749], ["O", 0.6319, 0.2852, 0.8664], ["Ga", 0.5479, 0.8385, 0.4412], ["O", 0.2146, 0.6694, 0.6806], ["O", 0.4562, 0.9165, 0.3551], ["O", 0.227, 0.4387, 0.6754], ["Ga", 0.5674, 0.3798, 0.6878], ["O", 0.8191, 0.605, 0.4854], ["Ga", 0.3205, 0.5684, 0.3836], ["Ga", 0.3077, 0.1301, 0.7188], ["O", 0.3676, 0.4982, 0.3336], ["Ge", 0.3881, 0.0237, 0.4641], ["H", 0.3512, 0.5441, 0.2372], ["H", 0.0691, 0.0997, 0.2179], ["H", 0.8589, 0.2885, 0.2562], ["H", 0.8841, 0.6541, 0.2235], ["H", 0.5242, 0.5015, 0.8029], ["H", 0.5231, 0.5335, 0.9055], ["H", 0.5195, 0.0715, 0.8685], ["H", 0.9691, 0.4284, 0.8481]]}, "structure_after_r2scan": {"lattice_angstrom": [[11.424, 0.0, 0.0], [-5.712, 9.894, 0.0], [0.0, 0.0, 28.401]], "sites_fractional": [["W", 0.2121, 0.6906, 0.0561], ["Se", 0.878, 0.3575, 0.9972], ["Se", 0.8781, 0.3554, 0.1149], ["W", 0.3781, 0.0234, 0.0557], ["Se", 0.0448, 0.6896, 0.9975], ["Se", 0.0459, 0.6914, 0.1152], ["W", 0.2107, 0.1896, 0.056], ["Se", 0.878, 0.8564, 0.9966], ["Se", 0.8762, 0.8569, 0.113], ["W", 0.3781, 0.5231, 0.0559], ["Se", 0.0456, 0.191, 0.9965], ["Se", 0.0442, 0.1912, 0.1141], ["W", 0.5447, 0.8566, 0.0557], ["Se", 0.212, 0.5243, 0.9971], ["Se", 0.2116, 0.5233, 0.1148], ["W", 0.5451, 0.3568, 0.056], ["Se", 0.2113, 0.0235, 0.9969], ["Se", 0.2116, 0.0234, 0.1147], ["W", 0.7109, 0.6887, 0.0554], ["Se", 0.3772, 0.3555, 0.9975], ["Se", 0.3778, 0.3564, 0.1149], ["W", 0.8782, 0.0245, 0.0552], ["Se", 0.5444, 0.6894, 0.9969], ["Se", 0.5451, 0.6899, 0.1146], ["W", 0.7111, 0.1899, 0.0557], ["Se", 0.3779, 0.8567, 0.9969], ["Se", 0.3791, 0.8575, 0.1148], ["W", 0.879, 0.5234, 0.0568], ["Se", 0.5444, 0.1903, 0.9968], ["Se", 0.5447, 0.1897, 0.1147], ["W", 0.045, 0.8571, 0.0558], ["Se", 0.7144, 0.5225, 0.9978], ["Se", 0.7109, 0.5232, 0.115], ["W", 0.045, 0.3573, 0.0556], ["Se", 0.7107, 0.0236, 0.9966], ["Se", 0.7117, 0.0234, 0.1144], ["Ge", 0.7807, 0.3238, 0.3764], ["O", 0.3967, 0.3563, 0.7186], ["Ge", 0.17, 0.8083, 0.2822], ["O", 0.4146, 0.8909, 0.4485], ["Ge", 0.9968, 0.9433, 0.5242], ["Ge", 0.5527, 0.6223, 0.6263], ["Ga", 0.3233, 0.0521, 0.8375], ["O", 0.3319, 0.8384, 0.2676], ["O", 0.8306, 0.8359, 0.7057], ["Ge", 0.4325, 0.7149, 0.5447], ["O", 0.7281, 0.153, 0.3707], ["Ga", 0.3752, 0.9533, 0.5762], ["O", 0.2274, 0.9267, 0.7207], ["O", 0.0303, 0.0003, 0.3673], ["O", 0.7941, 0.7504, 0.4129], ["Ge", 0.236, 0.2833, 0.5401], ["Ga", 0.3091, 0.2773, 0.8092], ["O", 0.7247, 0.9429, 0.4434], ["O", 0.4778, 0.1936, 0.4541], ["O", 0.1624, 0.4353, 0.4216], ["O", 0.0234, 0.5102, 0.4937], ["O", 0.6213, 0.9861, 0.2834], ["O", 0.6617, 0.0798, 0.5143], ["O", 0.1406, 0.2474, 0.8043], ["O", 0.899, 0.1497, 0.2964], ["O", 0.9711, 0.6433, 0.6348], ["Ge", 0.9131, 0.7261, 0.4469], ["O", 0.9861, 0.927, 0.6251], ["O", 0.1957, 0.8858, 0.3386], ["O", 0.2379, 0.2262, 0.4386], ["O", 0.9051, 0.8971, 0.285], ["O", 0.6449, 0.6192, 0.3392], ["Ga", 0.8771, 0.9584, 0.4099], ["O", 0.4859, 0.6771, 0.4103], ["O", 0.4889, 0.4473, 0.6392], ["O", 0.1545, 0.9093, 0.8217], ["O", 0.3513, 0.1564, 0.781], ["Ge", 0.7493, 0.0599, 0.3255], ["Ge", 0.7965, 0.6088, 0.7643], ["O", 0.0915, 0.0343, 0.7437], ["O", 0.7379, 0.515, 0.7101], ["O", 0.2346, 0.3099, 0.6005], ["Ga", 0.0456, 0.8027, 0.6067], ["O", 0.2321, 0.1697, 0.6648], ["O", 0.8589, 0.9575, 0.5414], ["Ga", 0.282, 0.8361, 0.3884], ["O", 0.4721, 0.1886, 0.6928], ["O", 0.4691, 0.9473, 0.6732], ["Ga", 0.7302, 0.7874, 0.3066], ["Ge", 0.4119, 0.3053, 0.4543], ["O", 0.9282, 0.1777, 0.742], ["O", 0.7866, 0.4932, 0.8057], ["O", 0.2334, 0.8986, 0.6196], ["O", 0.6794, 0.2089, 0.7747], ["O", 0.1445, 0.468, 0.2825], ["O", 0.467, 0.4359, 0.8219], ["O", 0.9857, 0.9059, 0.4629], ["O", 0.7337, 0.1536, 0.6817], ["O", 0.1295, 0.3378, 0.5166], ["O", 0.5687, 0.4947, 0.9148], ["Ga", 0.2147, 0.3558, 0.2929], ["Ge", 0.0086, 0.1117, 0.7759], ["O", 0.9623, 0.4077, 0.664], ["Ge", 0.9708, 0.8789, 0.2302], ["O", 0.4143, 0.8197, 0.5834], ["O", 0.0365, 0.6426, 0.285], ["O", 0.1277, 0.891, 0.2407], ["O", 0.8522, 0.3707, 0.2645], ["Ga", 0.2813, 0.845, 0.676], ["Ge", 0.141, 0.4946, 0.5288], ["O", 0.0232, 0.6864, 0.4187], ["Ge", 0.4652, 0.9656, 0.3008], ["O", 0.1224, 0.2609, 0.3511], ["O", 0.847, 0.7182, 0.212], ["O", 0.1563, 0.1847, 0.27], ["O", 0.5388, 0.1129, 0.5935], ["O", 0.2156, 0.6535, 0.3867], ["O", 0.7544, 0.9204, 0.3527], ["Ge", 0.0035, 0.4767, 0.2939], ["O", 0.3396, 0.2098, 0.8675], ["Ga", 0.7341, 0.9716, 0.508], ["Ge", 0.5025, 0.5368, 0.2934], ["O", 0.9682, 0.7238, 0.7537], ["O", 0.692, 0.6719, 0.781], ["Ga", 0.2051, 0.0377, 0.3727], ["Ga", 0.6137, 0.6163, 0.4023], ["O", 0.1419, 0.5292, 0.5889], ["Ga", 0.7495, 0.1161, 0.7478], ["O", 0.6506, 0.9254, 0.7409], ["Ga", 0.5756, 0.1441, 0.6585], ["Ga", 0.8347, 0.4556, 0.4923], ["Ge", 0.3138, 0.3547, 0.6638], ["O", 0.5894, 0.6975, 0.2661], ["O", 0.7279, 0.6972, 0.6187], ["O", 0.4841, 0.1259, 0.2909], ["O", 0.4274, 0.9906, 0.8596], ["O", 0.8472, 0.3899, 0.4325], ["O", 0.2466, 0.9584, 0.4237], ["O", 0.6792, 0.3463, 0.6448], ["Ge", 0.6871, 0.1984, 0.5568], ["Ge", 0.0971, 0.8879, 0.7649], ["O", 0.9813, 0.1603, 0.6474], ["Ge", 0.8162, 0.8595, 0.647], ["Ge", 0.1158, 0.2619, 0.4121], ["O", 0.2958, 0.6223, 0.5066], ["Ge", 0.7419, 0.3256, 0.8209], ["O", 0.53, 0.4541, 0.43], ["O", 0.8854, 0.3205, 0.8392], ["O", 0.359, 0.1969, 0.3621], ["O", 0.0057, 0.0217, 0.1982], ["Ga", 0.0446, 0.531, 0.4181], ["O", 0.9498, 0.4401, 0.355], ["Ga", 0.579, 0.8724, 0.6792], ["O", 0.1292, 0.1014, 0.55], ["Ge", 0.1434, 0.5184, 0.6508], ["O", 0.5054, 0.6894, 0.6724], ["O", 0.5662, 0.8015, 0.5056], ["Ge", 0.4983, 0.2604, 0.3246], ["O", 0.0232, 0.8164, 0.5443], ["O", 0.3909, 0.3315, 0.5152], ["O", 0.4591, 0.5976, 0.5748], ["O", 0.8332, 0.2344, 0.5883], ["Ga", 0.0193, 0.0909, 0.3115], ["O", 0.7174, 0.9331, 0.6347], ["O", 0.6509, 0.3482, 0.3582], ["Ga", 0.0969, 0.1179, 0.6198], ["O", 0.9629, 0.1381, 0.4333], ["Ge", 0.8805, 0.2287, 0.6463], ["Ga", 0.8406, 0.4926, 0.6586], ["O", 0.3628, 0.4638, 0.248], ["O", 0.878, 0.9672, 0.8026], ["Ga", 0.7535, 0.847, 0.761], ["O", 0.5091, 0.3854, 0.2875], ["O", 0.3209, 0.9947, 0.5226], ["O", 0.7104, 0.347, 0.5336], ["Ga", 0.5159, 0.3574, 0.8747], ["O", 0.6222, 0.2839, 0.8647], ["Ga", 0.5405, 0.8377, 0.441], ["O", 0.208, 0.6657, 0.682], ["O", 0.4481, 0.9113, 0.359], ["O", 0.2218, 0.4356, 0.676], ["Ga", 0.5621, 0.3782, 0.6887], ["O", 0.8144, 0.602, 0.4868], ["Ga", 0.3132, 0.5641, 0.385], ["Ga", 0.3006, 0.1252, 0.7191], ["O", 0.3631, 0.4913, 0.3366], ["Ge", 0.3802, 0.0201, 0.4661], ["H", 0.3499, 0.5345, 0.2347], ["H", 0.0732, 0.0996, 0.2172], ["H", 0.8548, 0.2921, 0.2529], ["H", 0.8831, 0.6592, 0.206], ["H", 0.525, 0.5156, 0.8031], ["H", 0.5249, 0.5453, 0.9066], ["H", 0.5099, 0.0677, 0.8707], ["H", 0.9461, 0.395, 0.8588]]}, "definitions": "The barrier for holes is the channel's valence edge less the insulator's, and that for electrons is the insulator's conduction edge less the channel's. By our own rule, the glass's valence edge passes over one filled level for every 20 anions, which in oxides usually puts it 0.2 to 0.7 eV under the highest, and with nitrogen can put it further. Its conduction edge passes over up to as many empty levels that are spread over fewer than ten atoms.", "run_times": ["r²SCAN and HSE06 on the channel in our DFT code, 2 runs (3 to 12 atoms): 24 to 45 s each on 16 vCPUs (AMD EPYC, Intel Xeon).", "melt, quench and vibrations of the glass with PET-MAD, 6 runs (121 atoms): 2,580 to 3,208 s each on 4 vCPUs (AMD EPYC).", "r²SCAN relaxation of the glass in our DFT code, 6 runs (121 atoms): 182 to 1,149 s each on 16 vCPUs (AMD EPYC, Intel Xeon).", "levels of the glass in our DFT code, once with HSE06 and twice with dielectric-dependent PBE0, 6 runs (121 atoms): 630 to 1,525 s each on 16 vCPUs (AMD EPYC, Intel Xeon).", "melt and quench of the film with PET-MAD, 16 runs (155 atoms): 2,557 to 3,363 s each on 4 vCPUs (AMD EPYC).", "relaxation of the sheet on the film with PET-MAD and D3, 16 runs (191 atoms): 334 to 988 s each on 4 vCPUs (AMD EPYC).", "r²SCAN+rVV10 relaxation of the stack in our DFT code, 16 runs (191 atoms): 135 to 217 s each on 16 vCPUs (AMD EPYC, Intel Xeon)."]}